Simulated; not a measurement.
{"formula": "YBrCl2", "space_group": "C2/m", "property": "spin–orbit splittings at the band edges", "method": {"name": "r²SCAN with spin–orbit coupling", "program": "dft", "known_error": "In our tests on 11 semiconductors with no atom heavier than tellurium, r²SCAN's split-off energies were typically 5% under the measured ones (in Carrier and Wei, arXiv:cond-mat/0403409), while its gaps are usually too narrow, and its spin splittings have had only one test against measurement (Sakano et al., arXiv:1205.3005)."}, "notes": ["The bands, and so the gap, were made self-consistent with spin–orbit coupling, with no atom moved.", "The crystal has an inversion, which with time reversal keeps every level twofold, so no band's spins are split.", "Coordinates of k are in the reciprocal axes of the conventional cell.", "The remaining notes are on the crystal's structure and ground state.", "The gap of a halide in r²SCAN+rVV10 is typically 25 to 35% too narrow, by our tests."], "caution": "The crystal's structure or ground state is in some doubt; see the notes after the results.", "structure": {"cell": {"a": 6.815, "b": 12.214, "c": 6.404, "beta": 109.46}, "sites": [["Y", "4g", 0, 0.1674, 0], ["Br", "4i", 0.233, 0, 0.2663], ["Cl", "8j", 0.2454, 0.1825, 0.7575]], "relaxed_in": "r²SCAN+rVV10", "starting_structure": "a calculated one from the Open Quantum Materials Database"}, "values": {"r²SCAN_gap_without_the_coupling_eV": 4.58, "r²SCAN_gap_with_the_coupling_eV": 4.5, "valence_top_at": "Γ", "conduction_bottom_at": "zone-boundary point k = (0, 1, 0)", "valence_spin_splitting_meV": 0, "valence_spin_splitting_coefficient_α_eV_Å": 0, "conduction_spin_splitting_meV": 0, "conduction_spin_splitting_coefficient_α_eV_Å": 0}, "ground_state": {"method": "r²SCAN+rVV10", "program": "dft", "energy_above_hull_meV_per_atom": 18, "magnetic_order": "none"}, "notes_on_the_results": {"notes": ["Without the coupling, neither edge is a threefold level that lies clear of the other bands, so no split-off energy is given.", "The remaining notes are on the crystal's structure and ground state.", "Learned potentials relaxed some other structures of this formula and put them higher, and DFT didn't calculate them, so one may still be lower."]}, "run_times": {"this_property": ["r²SCAN single point, 2 runs (8 atoms): 7 s (36 k-points) and 16 s (180 k-points) on 4 vCPUs (Intel Xeon).", "r²SCAN single point with band energies, 3 runs (8 atoms, 36 k-points): from 7 s to 13 s (both of those: bands at 10 k-points) on 4 vCPUs, summing to 33 s.", "r²SCAN+SOC single point with band energies (8 atoms, 36 k-points, with a search for the band edges over many further k-points): 9 s on 16 vCPUs (AMD EPYC).", "Together these used 6.1 vCPU-minutes."]}}